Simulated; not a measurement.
{"formula": "YbAs", "space_group": "Fm-3m", "property": "magnetic ground state among collinear orders", "method": {"name": "r²SCAN", "program": "dft", "known_error": "On compounds of Ce, Yb and the actinides in our tests, it told rightly whether a magnet has a net moment or is an antiferromagnet in 29 of 41, and gave moments to 30 of 43 that have no magnetic order."}, "notes": ["The moments are spins alone, and a site's is that within a sphere whose radius is about 0.4 of its atom's shortest bond.", "The values with spin–orbit coupling rest on a further run, with no atom moved and the spins started along c. All the others leave it out.", "r²SCAN binds trivalent Yb too weakly, by about 0.6 eV for each Yb atom beyond its usual error, and divalent YbCl₂ by 0.4, in our tests against measurement. It also puts Yb's filled 4f levels too high, which narrows the gap of a compound of divalent Yb or closes it."], "caution": "Some of these results are doubtful; see the notes after them.", "values": {"magnetic_order": "antiferromagnetic", "kind_of_order_is_decided_in_this_method": true, "net_moment_μB_per_formula_unit": 0.0, "site_moments_μB": {"Yb": [0.47, -0.47]}, "with_spin_orbit": {"sizes_of_spin_moments_μB": {"Yb": 0.29}}, "without_it_on_the_same_k_points": {"sizes_of_spin_moments_μB": {"Yb": 0.47}}, "list_of_orders": [{"order": "the ground state's order (spins opposed in 2/3 of the Yb–Yb pairs at 4.08 Å)", "energy_meV_per_magnetic_atom": -21}, {"order": "spins opposed in half of the Yb–Yb pairs at 4.08 Å", "energy_meV_per_magnetic_atom": -12.6}, {"order": "parallel spins (0.3 μB on Yb)", "energy_meV_per_magnetic_atom": 0}, {"order": "no moments", "energy_meV_per_magnetic_atom": 2.0}]}, "structure": {"cell": {"a": 5.777}, "sites": [["Yb", "4a", 0, 0, 0], ["As", "4b", 0.5, 0.5, 0.5]], "relaxed_in": "r²SCAN", "starting_structure": "a measured one from the Crystallography Open Database"}, "measured": ["The measured magnetic order is antiferromagnetic, in an fcc type-III pattern, at low temperature (quoted by Tateiwa et al., arXiv:cond-mat/0107085, 2001).", "The measured ordered moment of its Yb atoms is 0.85 μB (quoted by Xie et al., arXiv:1906.11383, 2019). In Yb the orbital moment adds to the spin and is the larger, so the measured moment can't be compared with a calculated spin, and any nearness of the two is chance.", "A real order can be non-collinear, or repeat over a longer distance than any of the few arrangements that are calculated.", "An ordered moment that is measured by neutrons includes the orbital part, and in an antiferromagnet is lowered by zero-point fluctuations of the spins, while a calculated one is the spin within a sphere."], "ground_state": {"method": "r²SCAN", "program": "dft", "energy_above_hull_meV_per_atom": 0}, "notes_on_the_results": {"notes": ["By their coarse meshes of k-points, the list's energies can be several meV off.", "Spins are opposed in 2/3 of the Yb–Yb pairs at 4.08 Å and in none at 5.78 Å. The spins form alternating (100) layers, 2.9 Å apart. DFT often gives a metal weak moments that the real one lacks, so this one's may not be real.", "This is the lowest state found from four collinear starts. The list's distances and energies, per Yb, are from rougher runs with fewer k-points, on the structure relaxed from parallel spins. With the two compared states relaxed and with the full k-points, this state lies 21 meV per Yb below parallel spins.", "Spin–orbit coupling takes the ground state's density of states at the Fermi level from 2.26 to 3.21 per eV per atom. So large a change may come from a sharp peak, and is then unreliable."]}}